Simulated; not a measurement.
{"formula": "CuMn10N8", "space_group": "C2/m", "property": "magnetic ground state among collinear orders", "method": {"name": "r²SCAN", "program": "dft", "known_error": "On metals of V to Ni other than oxides and halides in our tests, it told rightly whether a magnet has a net moment or is an antiferromagnet in 82 of 96, made strong magnets' net moments 14% too large on average, and gave moments to 13 of 22 that have no magnetic order. Its competing phases and elements may have used any of our builds. Put on one zero, their energies agreed within 0.13 meV per atom in nine of ten, but about one magnetic run in fifty ended in another state."}, "notes": ["The moments are spins alone, and a site's is that within a sphere whose radius is about 0.4 of its atom's shortest bond.", "A label such as Mn1 counts that element's sites, in the structure's order.", "Plain r²SCAN's moments in the antiferromagnetic metals that we tested were about right where the measured ones are large, but 1 to 2 μB too high where those are about 2 μB or less. Plain r²SCAN also gives moments, small or large, to many metals that have no magnetic order.", "r²SCAN's large moments on Mn made several metals' volumes over 5% too large in our tests."], "caution": "Some of these results are doubtful; see the notes after them.", "values": {"magnetic_order": "antiferromagnetic", "kind_of_order_is_decided_in_this_method": true, "net_moment_μB_per_formula_unit": 0.0, "site_moments_μB": {"Mn1": [3.28, -3.28], "Mn2": [3.29, -3.29], "Mn3": [3.1, -3.1], "Mn4": [3.18, -3.18], "Mn5": [3.46, -3.46], "N1": [0.03, -0.03], "N2": [0.08, -0.08], "N4": [0.03, -0.03]}, "list_of_orders": [{"order": "the ground state's order (spins opposed in all of the Mn2–Mn4 pairs at 2.83 Å, all of the Mn3–Mn4 pairs at 2.86 Å, all of the Mn2–Mn3 pairs at 2.89 Å, all at 2.93 Å, none of the Mn1–Mn2 pairs at 4.00 Å, none of the Mn3–Mn4 pairs at 4.03 Å and none of the Mn4–Mn5 pairs at 4.08 Å)", "energy_meV_per_magnetic_atom": -248}, {"order": "spins opposed in all of the Mn2–Mn4 pairs at 2.83 Å, none of the Mn3–Mn4 pairs at 2.86 Å, all of the Mn2–Mn3 pairs at 2.89 Å, all at 2.93 Å, none of the Mn1–Mn2 pairs at 4.00 Å, none of the Mn3–Mn4 pairs at 4.03 Å and all of the Mn4–Mn5 pairs at 4.08 Å", "energy_meV_per_magnetic_atom": -171}, {"order": "spins opposed in all of the Mn2–Mn4 pairs at 2.83 Å, all of the Mn3–Mn4 pairs at 2.86 Å, none of the Mn2–Mn3 pairs at 2.89 Å, none at 2.93 Å, all of the Mn1–Mn2 pairs at 4.00 Å, all of the Mn3–Mn4 pairs at 4.03 Å and all of the Mn4–Mn5 pairs at 4.08 Å", "energy_meV_per_magnetic_atom": -171}, {"order": "spins opposed in half of the Mn2–Mn4 pairs at 2.83 Å, all of the Mn3–Mn4 pairs at 2.86 Å, all of the Mn2–Mn3 pairs at 2.89 Å, half at 2.93 Å, all of the Mn1–Mn2 pairs at 4.00 Å, all of the Mn3–Mn4 pairs at 4.03 Å and all of the Mn4–Mn5 pairs at 4.08 Å", "energy_meV_per_magnetic_atom": -45}, {"order": "parallel spins", "energy_meV_per_magnetic_atom": 0}]}, "structure": {"cell": {"a": 15.266, "b": 4.122, "c": 6.417, "beta": 103}, "sites": [["Cu", "2a", 0, 0, 0], ["Mn", "4i", 0.0897, 0, 0.4611], ["Mn", "4i", 0.181, 0, 0.9232], ["Mn", "4i", 0.2775, 0, 0.3655], ["Mn", "4i", 0.3605, 0, 0.8115], ["Mn", "4i", 0.4543, 0, 0.2643], ["N", "4i", 0.0479, 0, 0.7415], ["N", "4i", 0.1531, 0, 0.2185], ["N", "4i", 0.3172, 0, 0.0844], ["N", "4i", 0.4052, 0, 0.5438]], "relaxed_in": "r²SCAN", "starting_structure": "a calculated one from the Alexandria database"}, "ground_state": {"method": "r²SCAN", "program": "dft", "energy_above_hull_meV_per_atom": 80}, "notes_on_the_results": {"notes": ["By their coarse meshes of k-points, the list's energies can be several meV off.", "Spins are opposed in all of the Mn2–Mn4 pairs at 2.83 Å and in all of the Mn3–Mn4 pairs at 2.86 Å. The pairs that N bridges at over 140° are Mn–N–Mn at 4.00 to 4.31 Å (164 to 179°), all parallel.", "This is the lowest state found from 76 collinear starts. The list's distances and energies, per Mn, are from rougher runs with fewer k-points, on one structure close to the final one. With the two compared states relaxed and with the full k-points, this state lies 202 meV per Mn below parallel spins. The list leaves out further states, from −170 up."]}}